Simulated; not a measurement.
{"formula": "Fe4O5F3", "space_group": "P1", "property": "Bader charges", "method": {"name": "r²SCAN+U (U = 2.5 eV on Fe), with Bader's analysis of the density", "program": "our DFT code", "known_error": "In our tests on over 100 crystals, our DFT code's and VASP's mean charges of an element differed by 0.01 e in the median, and by about 0.3 e at most, in perchlorates, where our DFT code's match a calculation with all the electrons."}, "notes": ["Sites are numbered by element in the order of the structure's list, and are given only where an element's atoms differ by 0.05 e or more.", "A Bader charge is not an oxidation state: in a salt it's usually smaller, and in an alloy it also counts how the atoms share the space.", "Our own script averages the atoms' charges, and gives any maximum of the density on a bond between two like atoms of a non-metal or metalloid to those atoms.", "The remaining notes are on the crystal's structure and ground state.", "In our tests on oxides, the gap in r²SCAN with a U missed measured ones by 0.5 eV on average, and was about as often too wide as too narrow.", "r²SCAN+U can choose the wrong magnetic order, or give one to a crystal that really has none."], "caution": "The crystal's structure or ground state is in some doubt; see the notes after the results.", "values": {"mean_charges_e": {"Fe": 1.99, "O": -1.13, "F": -0.78}, "charges_of_unlike_sites_e": {"Fe1": 2.01, "Fe2": 2.0, "Fe3": 2.01, "Fe4": 1.97, "Fe5": 1.97, "Fe6": 2.02, "Fe7": 1.97, "Fe8": 2.02, "O1": -1.12, "O2": -1.18, "O3": -1.09, "O4": -1.1, "O5": -1.12, "O6": -1.12, "O7": -1.07, "O8": -1.19, "O9": -1.18, "O10": -1.12}, "mean_basin_volumes_Å3": {"Fe": 7.5, "O": 12.7, "F": 11.9}}, "structure": {"cell": {"a": 4.654, "b": 5.968, "c": 9.317, "alpha": 89.34, "beta": 85.74, "gamma": 89.21}, "sites": [["Fe", "1a", 0, 0, 0], ["Fe", "1a", 0.0025, 0.5045, 0.5139], ["Fe", "1a", 0.0125, 0.9912, 0.5096], ["Fe", "1a", 0.4546, 0.7538, 0.2364], ["Fe", "1a", 0.4787, 0.7526, 0.7307], ["Fe", "1a", 0.4996, 0.2524, 0.2576], ["Fe", "1a", 0.5494, 0.2353, 0.7687], ["Fe", "1a", 0.9715, 0.5, 0.0129], ["O", "1a", 0.1655, 0.758, 0.0942], ["O", "1a", 0.2015, 0.7446, 0.595], ["O", "1a", 0.2958, 0.4868, 0.3488], ["O", "1a", 0.2886, -0.004, 0.8572], ["O", "1a", 0.3074, 0.0142, 0.3475], ["O", "1a", 0.6809, 0.4939, 0.1625], ["O", "1a", 0.7016, 0.0117, 0.1543], ["O", "1a", 0.6978, 0.4916, 0.6597], ["O", "1a", 0.7044, -0.0027, 0.6533], ["O", "1a", 0.8197, 0.2419, 0.9152], ["F", "1a", 0.204, 0.2569, 0.1007], ["F", "1a", 0.2018, 0.2458, 0.6059], ["F", "1a", 0.2953, 0.4962, 0.8568], ["F", "1a", 0.7804, 0.7415, 0.9044], ["F", "1a", 0.8069, 0.751, 0.4033], ["F", "1a", 0.8066, 0.2497, 0.4094]], "relaxed_in": "r²SCAN+U (U = 2.5 eV on Fe)", "starting_structure": "a calculated one from the Materials Project"}, "ground_state": {"method": "r²SCAN+U", "program": "our DFT code", "energy_above_hull_meV_per_atom": 74, "magnetic_order": "ferrimagnetic"}, "notes_on_the_results": {"notes": ["The remaining notes are on the crystal's structure and ground state.", "Another structure of this formula, one from the Materials Project in space group Amm2, lies 8 meV per atom below the crystal."]}, "run_times": {"this_property": ["Our DFT code, r²SCAN+U single point with Bader charges (24 atoms, 144 k-points, spin-polarised): 1.9 min on 16 vCPUs (AMD EPYC)."]}}